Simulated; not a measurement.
{"formula": "Mo3Ni3C", "space_group": "Fd-3m", "property": "shifts of the vibrations at Γ with pressure", "method": {"name": "harmonic modes at Γ, from force constants by displacements in r²SCAN, in cells with 2% less and more volume, with the shape and atoms relaxed, in the same magnetic order", "program": "The DFT code, with our own scripts for the modes and their slopes", "known_error": "In our only test on a metal, Sb, the slope was nearly twice the measured one, while in 14 insulators without moments, half of 62 measured slopes, all under 10 cm⁻¹ per GPa, were met within 0.4."}, "notes": ["A Grüneisen parameter is −d ln ν/d ln V, and a slope is that times the frequency over the bulk modulus, both at zero pressure and 0 K.", "In our tests, two codes' Grüneisen parameters differed by up to 0.15 for lines above 170 cm⁻¹, and mostly by up to 0.4 for those from 90 to 150, and none under 90 was compared. For a line near 90 cm⁻¹ that pressure softens fast, they were −5.9 and −4.4.", "In our tests on 20 non-magnetic metals in r²SCAN, 1.5 times the k-points along each axis changed the highest line's Grüneisen parameter by 3% or less in 18, and by 10 and 14% in the other two.", "The k-points can move a metal's low modes far: in our tests a denser mesh raised one by half in one metal, and made a large imaginary one real in another."], "caution": "Some of these results are doubtful; see the notes after them.", "values": {"highest_mode_slope_cm-1_per_GPa": 4.3, "highest_mode_gruneisen_parameter": 2.02, "least_gruneisen_parameter_of_modes_from_50_cm-1": 0.9, "modes": [{"frequency_cm-1": 100, "symmetry": "T1u", "allowed_in": "infrared", "gruneisen_parameter": 1.6, "slope_cm-1_per_GPa": 0.6, "kinetic_energy_and_motion": "Mo 89%"}, {"frequency_cm-1": 100, "symmetry": "Eu", "allowed_in": "neither Raman nor infrared", "gruneisen_parameter": 0.9, "slope_cm-1_per_GPa": 0.3, "kinetic_energy_and_motion": "Mo 95%"}, {"frequency_cm-1": 102, "symmetry": "A2u", "allowed_in": "neither Raman nor infrared", "gruneisen_parameter": 1.9, "slope_cm-1_per_GPa": 0.7, "kinetic_energy_and_motion": "Mo 82%"}, {"frequency_cm-1": 124, "symmetry": "A1g", "allowed_in": "Raman", "gruneisen_parameter": 4.8, "slope_cm-1_per_GPa": 2.1, "kinetic_energy_and_motion": "Mo 100%"}, {"frequency_cm-1": 126, "symmetry": "T2g", "allowed_in": "Raman", "gruneisen_parameter": 3.0, "slope_cm-1_per_GPa": 1.3, "kinetic_energy_and_motion": "Mo 89%"}, {"frequency_cm-1": 128, "symmetry": "T1u", "allowed_in": "infrared", "gruneisen_parameter": 1.0, "slope_cm-1_per_GPa": 0.5, "kinetic_energy_and_motion": "Mo 73%, Ni 19%"}, {"frequency_cm-1": 140, "symmetry": "T2u", "allowed_in": "neither Raman nor infrared", "gruneisen_parameter": 2.0, "slope_cm-1_per_GPa": 1.0, "kinetic_energy_and_motion": "Mo 80%"}, {"frequency_cm-1": 145, "symmetry": "Eg", "allowed_in": "Raman", "gruneisen_parameter": 1.3, "slope_cm-1_per_GPa": 0.7, "kinetic_energy_and_motion": "Mo 93%"}, {"frequency_cm-1": 145, "symmetry": "T2u", "allowed_in": "neither Raman nor infrared", "gruneisen_parameter": 2.0, "slope_cm-1_per_GPa": 1.0, "kinetic_energy_and_motion": "Ni 73%, Mo 24%"}, {"frequency_cm-1": 145, "symmetry": "T1g", "allowed_in": "neither Raman nor infrared", "gruneisen_parameter": 2.9, "slope_cm-1_per_GPa": 1.5, "kinetic_energy_and_motion": "Mo 97%"}, {"frequency_cm-1": 146, "symmetry": "Eu", "allowed_in": "neither Raman nor infrared", "gruneisen_parameter": 1.7, "slope_cm-1_per_GPa": 0.9, "kinetic_energy_and_motion": "Ni 99%"}, {"frequency_cm-1": 160, "symmetry": "T2g", "allowed_in": "Raman", "gruneisen_parameter": 1.7, "slope_cm-1_per_GPa": 1.0, "kinetic_energy_and_motion": "Mo 63%, Ni 37%"}, {"frequency_cm-1": 168, "symmetry": "T2u", "allowed_in": "neither Raman nor infrared", "gruneisen_parameter": 2.2, "slope_cm-1_per_GPa": 1.3, "kinetic_energy_and_motion": "Mo 82%, Ni 17%"}, {"frequency_cm-1": 173, "symmetry": "T1u", "allowed_in": "infrared", "gruneisen_parameter": 1.74, "slope_cm-1_per_GPa": 1.1, "kinetic_energy_and_motion": "Ni 87%"}, {"frequency_cm-1": 180, "symmetry": "T1g", "allowed_in": "neither Raman nor infrared", "gruneisen_parameter": 2.36, "slope_cm-1_per_GPa": 1.5, "kinetic_energy_and_motion": "Mo 87%"}, {"frequency_cm-1": 192, "symmetry": "A2u", "allowed_in": "neither Raman nor infrared", "gruneisen_parameter": 2.03, "slope_cm-1_per_GPa": 1.4, "kinetic_energy_and_motion": "Ni 86%"}, {"frequency_cm-1": 215, "symmetry": "T1u", "allowed_in": "infrared", "gruneisen_parameter": 2.04, "slope_cm-1_per_GPa": 1.6, "kinetic_energy_and_motion": "Ni 51%, Mo 49%"}, {"frequency_cm-1": 221, "symmetry": "T2g", "allowed_in": "Raman", "gruneisen_parameter": 1.99, "slope_cm-1_per_GPa": 1.6, "kinetic_energy_and_motion": "Ni 56%, Mo 44%"}, {"frequency_cm-1": 232, "symmetry": "T2g", "allowed_in": "Raman", "gruneisen_parameter": 2.8, "slope_cm-1_per_GPa": 2.3, "kinetic_energy_and_motion": "Mo 76%, Ni 24%"}, {"frequency_cm-1": 236, "symmetry": "A1g", "allowed_in": "Raman", "gruneisen_parameter": 2.24, "slope_cm-1_per_GPa": 1.9, "kinetic_energy_and_motion": "Ni 100%"}, {"frequency_cm-1": 241, "symmetry": "Eg", "allowed_in": "Raman", "gruneisen_parameter": 1.96, "slope_cm-1_per_GPa": 1.7, "kinetic_energy_and_motion": "Ni 93%"}, {"frequency_cm-1": 241, "symmetry": "T1g", "allowed_in": "neither Raman nor infrared", "gruneisen_parameter": 1.91, "slope_cm-1_per_GPa": 1.6, "kinetic_energy_and_motion": "Ni 83%, Mo 17%"}, {"frequency_cm-1": 247, "symmetry": "T2g", "allowed_in": "Raman", "gruneisen_parameter": 2.15, "slope_cm-1_per_GPa": 1.9, "kinetic_energy_and_motion": "Ni 72%, Mo 28%"}, {"frequency_cm-1": 250, "symmetry": "T1u", "allowed_in": "infrared", "gruneisen_parameter": 1.8, "slope_cm-1_per_GPa": 1.6, "kinetic_energy_and_motion": "Ni 96%"}, {"frequency_cm-1": 282, "symmetry": "T2u", "allowed_in": "neither Raman nor infrared", "gruneisen_parameter": 1.96, "slope_cm-1_per_GPa": 1.9, "kinetic_energy_and_motion": "Ni 96%"}, {"frequency_cm-1": 294, "symmetry": "Eu", "allowed_in": "neither Raman nor infrared", "gruneisen_parameter": 2.02, "slope_cm-1_per_GPa": 2.1, "kinetic_energy_and_motion": "Ni 96%"}, {"frequency_cm-1": 316, "symmetry": "A2u", "allowed_in": "neither Raman nor infrared", "gruneisen_parameter": 1.88, "slope_cm-1_per_GPa": 2.1, "kinetic_energy_and_motion": "Ni 100%"}, {"frequency_cm-1": 327, "symmetry": "T1u", "allowed_in": "infrared", "gruneisen_parameter": 1.92, "slope_cm-1_per_GPa": 2.2, "kinetic_energy_and_motion": "Ni 100%"}, {"frequency_cm-1": 512, "symmetry": "T1u", "allowed_in": "infrared", "gruneisen_parameter": 1.91, "slope_cm-1_per_GPa": 3.5, "kinetic_energy_and_motion": "C 91%; stretches Mo–C"}, {"frequency_cm-1": 541, "symmetry": "A2u", "allowed_in": "neither Raman nor infrared", "gruneisen_parameter": 1.92, "slope_cm-1_per_GPa": 3.7, "kinetic_energy_and_motion": "C 96%; stretches Mo–C"}, {"frequency_cm-1": 583, "symmetry": "T2u", "allowed_in": "neither Raman nor infrared", "gruneisen_parameter": 2.08, "slope_cm-1_per_GPa": 4.3, "kinetic_energy_and_motion": "C 90%; stretches Mo–C"}, {"frequency_cm-1": 593, "symmetry": "Eu", "allowed_in": "neither Raman nor infrared", "gruneisen_parameter": 2.01, "slope_cm-1_per_GPa": 4.2, "kinetic_energy_and_motion": "C 99%; stretches Mo–C"}, {"frequency_cm-1": 598, "symmetry": "T1u", "allowed_in": "infrared", "gruneisen_parameter": 2.02, "slope_cm-1_per_GPa": 4.3, "kinetic_energy_and_motion": "C 96%; stretches Mo–C"}], "bulk_modulus_GPa": 282}, "structure": {"origin_choice": 2, "cell": {"a": 10.99}, "sites": [["Mo", "48f", 0.4197, 0.125, 0.125], ["Ni", "16c", 0, 0, 0], ["Ni", "32e", 0.2081, 0.2081, 0.2081], ["C", "16d", 0.5, 0.5, 0.5]], "relaxed_in": "r²SCAN", "starting_structure": "a calculated one from the Materials Project"}, "ground_state": {"method": "r²SCAN", "program": "dft", "energy_above_hull_meV_per_atom": 45, "magnetic_order": "ferromagnetic", "kind_of_order_is_decided_in_this_method": false}, "notes_on_the_results": {"notes": ["If it's really a metal, free electrons largely hide the infrared lines.", "A separate calculation of its harmonic spectrum, by frozen waves, found no imaginary mode at its own wavevectors.", "The remaining notes are on the crystal's structure and ground state.", "The magnetic order is undecided, since the lowest states are too close to rank with confidence. DFT often gives a metal weak moments that the real one lacks, so this one's may not be real."]}, "run_times": {"this_property": ["r²SCAN relaxation in a fixed cell, 3 runs (28 atoms, 7×7×7 k-mesh, spin-polarised, 3 steps): 64 to 76 s each on 16 vCPUs (AMD EPYC), summing to 3.4 min.", "r²SCAN finite-difference Γ-point phonons with their ground state, 3 runs (28 atoms, 7×7×7 k-mesh, spin-polarised): 46 to 71 min each on 16 vCPUs (AMD EPYC), summing to 2.8 h.", "Together these used 45 vCPU-hours."]}}